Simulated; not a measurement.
{"formula": "CePuCl5", "space_group": "P2_1/m", "property": "band gap", "method": {"name": "HSE06, without phonons or spin–orbit coupling", "program": "dft", "known_error": "We have no test on such magnets, and in our tests on four magnetic dioxides of actinides HSE06 missed the measured gap by 0.3 eV on average."}, "notes": ["The least direct gap is taken within one spin.", "HSE06 with spin–orbit coupling isn't set up here for magnets.", "Spin–orbit coupling, which is left out, splits a partly filled f shell, and may change this gap markedly.", "Coordinates of k are in the reciprocal axes of the conventional cell.", "The remaining notes are on the crystal's structure and ground state.", "r²SCAN leaves the 4f electron of trivalent Ce at the Fermi level, which can make an insulator a metal. A partly filled 4f shell has several states in r²SCAN, and a calculation can end in one that is up to 0.1 eV per atom above the lowest.", "A partly filled 5f shell has several states in r²SCAN, and a calculation can end in one that is up to 0.1 eV per atom above the lowest, with another gap and another ranking of the magnetic orders.", "r²SCAN puts the filled 5f levels of plutonium too high and the empty ones too low, so the real gap may be much wider than r²SCAN's, as it was by 1.5 to 2 eV in our tests of three dioxides.", "r²SCAN+rVV10 can choose the wrong magnetic order, or give one to a crystal that really has none."], "caution": "The crystal's structure or ground state is in some doubt; see the notes after the results.", "values": {"band_gap_eV": 0.78, "gap_type": "indirect, but nearly direct", "valence_top_at": "zone-boundary point k = (0.5, 0, 0)", "conduction_bottom_at": "Γ", "least_direct_gap_eV": 0.81, "least_direct_gap_at": "zone-boundary point k = (0.5, 0, 0.5)", "band_gap_with_spin_orbit_eV": null}, "structure": {"cell": {"a": 7.285, "b": 4.087, "c": 12.669, "beta": 87.52}, "sites": [["Ce", "2e", 0.067, 0.25, 0.159], ["Pu", "2e", 0.561, 0.25, 0.6576], ["Cl", "2e", 0.1758, 0.25, 0.772], ["Cl", "2e", 0.1537, 0.25, 0.3755], ["Cl", "2e", 0.4528, 0.25, 0.1784], ["Cl", "2e", 0.6569, 0.25, 0.4327], ["Cl", "2e", 0.8099, 0.25, 0.9853]], "relaxed_in": "r²SCAN+rVV10", "starting_structure": "a calculated one from the Alexandria database"}, "ground_state": {"method": "r²SCAN+rVV10", "program": "dft", "energy_above_hull_meV_per_atom": 34, "band_gap_eV": 0.06, "magnetic_order": "ferromagnetic"}, "notes_on_the_results": {"notes": ["Both edges belong to the majority spin.", "The remaining notes are on the crystal's structure and ground state.", "The crystal's strongest bonds, judged by their lengths, formed layers before its relaxation, and now form a three-dimensional network.", "The ground state's moments on plutonium are the spins alone, without the orbital moments that spin–orbit coupling brings. The real moments on plutonium, and their order, may be quite different, or they may vanish."]}, "run_times": {"this_property": ["HSE06 single point with band energies, 3 runs (14 atoms, 30 k-points, spin-polarised): from 16 min (bands at 7 k-points) to 69 min (bands at 6 k-points) on 16 vCPUs (Intel Xeon), summing to 1.7 h.", "PBEsol+U single point, 2 runs (14 atoms, 6 k-points, spin-polarised): 29 s to 2.5 min each on 4 vCPUs (Intel Xeon).", "PBEsol+U search for the lowest filling of the orbitals (14 atoms, 6 k-points, spin-polarised, light settings): 5.8 min on 4 vCPUs (Intel Xeon).", "Together these used 28 vCPU-hours."]}}